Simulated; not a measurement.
{"formula": "CrWF6", "space_group": "R-3", "property": "effective masses", "method": {"name": "r²SCAN+U without spin–orbit coupling or phonons, as the bare bands' conductivity masses, averaged over each edge's carriers at 300 K", "program": "The DFT code and BoltzTraP2 26.3.1"}, "notes": ["A carrier's mass is the harmonic mean over directions.", "The distance to the next band is the least at one k-point, among the states within 0.1 eV of the edge.", "A density-of-states mass is that of one band with both spins which would hold as many carriers.", "Spin–orbit coupling on its heavy atoms can change the masses markedly.", "The moments are held in their order, which a real crystal may have lost at 300 K. Another order, even of nearly the same energy, can halve or double a heavy mass.", "These masses can depend strongly on the U, and with the same U two codes differed by a quarter in one of our tests. Real carriers in such a crystal may hop as small polarons, which are left out.", "Coordinates of k are in the reciprocal axes of the conventional cell.", "The remaining notes are on the crystal's structure and ground state.", "The gap in r²SCAN+U may be too narrow, but a U on Mo or W can also open a gap in a crystal that is really a metal.", "The magnetic orders were compared without spin–orbit coupling, which is strong on W, and can change which is lowest.", "r²SCAN+U can choose the wrong magnetic order, or give one to a crystal that really has none."], "caution": "Some of these results are doubtful; see the notes after them.", "structure": {"cell": {"a": 5.065, "c": 13.957}, "sites": [["Cr", "3a", 0, 0, 0], ["W", "3b", 0, 0, 0.5], ["F", "18f", 0.0159, 0.3715, 0.7463]], "relaxed_in": "r²SCAN+U (U = 1 eV on Cr and 3 eV on W)", "starting_structure": "a calculated one from the Alexandria database"}, "values": {"electron_mass_mₑ": 2.5, "electron_masses_by_direction_mₑ": {"in the ab plane": 2.6, "along c": 2.3}, "electron_density_of_states_mass_mₑ": 7.0, "effective_density_of_conduction_states_at_300_K_per_cm3": 4.6e+20, "conduction_bottom_at": "zone-boundary point k = (0, 0.5, 1)", "distance_to_the_next_conduction_band_of_its_spin_eV": 0.0, "distance_to_the_conduction_bottom_of_the_other_spin_eV": 0.9, "hole_mass_mₑ": 7.5, "hole_masses_by_direction_mₑ": {"in the ab plane": 8.9, "along c": 5.6}, "hole_density_of_states_mass_mₑ": 6.3, "effective_density_of_valence_states_at_300_K_per_cm3": 4e+20, "valence_top_at": "zone-boundary point k = (0, 0, 1.5)", "distance_to_the_next_valence_band_of_its_spin_eV": 0.03, "distance_to_the_valence_top_of_the_other_spin_eV": 1.6}, "ground_state": {"method": "r²SCAN+U", "program": "dft", "energy_above_hull_meV_per_atom": 0, "magnetic_order": "ferrimagnetic", "kind_of_order_is_decided_in_this_method": false}, "notes_on_the_results": {"notes": ["The remaining notes are on the crystal's structure and ground state.", "The magnetic order is undecided, since the lowest states are too close to rank with confidence."], "on_the_method": {"known_error": "We have no test on magnets or on bands as narrow as its holes', whose masses depend strongly on the functional and the U, and whose real carriers often hop as small polarons."}}, "run_times": {"this_property": ["r²SCAN+U single point with band energies, 5 runs (8 atoms, 432 k-points, spin-polarised): from 10 s (bands at 262 k-points) to 16 s (bands at 320 k-points) on 16 vCPUs (AMD EPYC), summing to 67 s.", "BoltzTraP2, band interpolation and Boltzmann transport (8 atoms, 5 bands, 602 irreducible k-points): 13 s on 4 vCPUs (AMD EPYC).", "Together these used 19 vCPU-minutes."]}}